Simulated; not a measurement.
{"formula": "K3Sr2MoO6", "space_group": "C2/m", "property": "electric field gradients and quadrupole couplings", "method": {"name": "r²SCAN+U (U = 2.7 eV on Mo)", "program": "dft", "known_error": "In our tests on 74 crystals, none a known magnet or with a U, 83 quadrupole couplings lay typically 10% from the measured ones, but small ones can be far off, and in four salts with nearly degenerate d orbitals Fe's Mössbauer splittings were mostly 1.6 to 3 times too large."}, "notes": ["The gradients are for atoms at rest. Vzz is the tensor's principal value of largest size. A coupling is the size of eQVzz/h, for the isotope's tabulated quadrupole moment Q (Stone, IAEA, INDC(NDS)-0833, 2021). A site's number counts its element's sites in the structure's order.", "The gradients are those of the magnetic state, whose order, uneven filling of the orbitals or slight distortion can give a site a gradient or an asymmetry that the structure's symmetry forbids. Where it makes a site's atoms differ, the largest is given. An NQR line leaves out the hyperfine field of that order, which would split it.", "The remaining notes are on the crystal's structure and ground state.", "The gap in r²SCAN+U may be too narrow, but a U on Mo or W can also open a gap in a crystal that is really a metal.", "r²SCAN+U can choose the wrong magnetic order, or give one to a crystal that really has none.", "A U can give moments to a compound with one d electron that really has none, as it does the metal SrVO₃, and VO₂, whose ions really pair."], "caution": "The crystal's structure or ground state is in some doubt; see the notes after the results.", "structure": {"cell": {"a": 6.065, "b": 10.539, "c": 6.411, "beta": 108.44}, "sites": [["K", "2a", 0, 0, 0], ["K", "4g", 0, 0.3347, 0], ["Sr", "4h", 0, 0.1693, 0.5], ["Mo", "2d", 0, 0.5, 0.5], ["O", "4i", 0.2966, 0, 0.6804], ["O", "8j", 0.2054, 0.3594, 0.692]], "relaxed_in": "r²SCAN+U (U = 2.7 eV on Mo)", "starting_structure": "a calculated one from the Alexandria database"}, "values": {"sites": {"K1": {"Vzz_1e21_V_per_m2": -6.97, "asymmetry": 0.59, "Vzz_axis": "at 34° to its shortest bond (to O)", "isotope": "39K", "quadrupole_coupling_size_MHz": 10.2, "highest_NQR_line_MHz": 5.37}, "K2": {"Vzz_1e21_V_per_m2": -4.58, "asymmetry": 0.19, "Vzz_axis": "at 22° to its shortest bond (to O)", "isotope": "39K", "quadrupole_coupling_size_MHz": 6.67, "highest_NQR_line_MHz": 3.36}, "Sr": {"Vzz_1e21_V_per_m2": 9.5, "asymmetry": 0.13, "isotope": "87Sr", "quadrupole_coupling_size_MHz": 70.1, "highest_NQR_line_MHz": 11.7}, "Mo": {"Vzz_1e21_V_per_m2": 4.96, "asymmetry": 0.08, "isotope": "95Mo", "quadrupole_coupling_size_MHz": 2.64, "highest_NQR_line_MHz": 0.79}, "O1": {"Vzz_1e21_V_per_m2": 1.19, "asymmetry": 0.06, "isotope": "17O", "quadrupole_coupling_size_MHz": 0.734, "highest_NQR_line_MHz": 0.22}, "O2": {"Vzz_1e21_V_per_m2": 4.84, "asymmetry": 0.63, "isotope": "17O", "quadrupole_coupling_size_MHz": 2.99, "highest_NQR_line_MHz": 0.841}}}, "ground_state": {"method": "r²SCAN+U", "program": "dft", "energy_above_hull_meV_per_atom": 37, "magnetic_order": "antiferromagnetic"}, "notes_on_the_results": {"notes": ["The remaining notes are on the crystal's structure and ground state.", "The lowest calculated mixture of competing phases rests on the fitted energy of Mo, with which that metal's compounds are usually off by 0.1 eV for each of its atoms, and seldom by over 0.3. Alloys and other metal-rich compounds of Mo are left out in r²SCAN+U, and one of them might lower the mixture.", "The electrons with a U may settle in several states, and this is the lowest that a search found in this cell."]}, "run_times": {"this_property": ["r²SCAN+U single point with electric field gradients (24 atoms, 108 k-points, spin-polarised): 1.8 min on 16 vCPUs (Intel Xeon)."]}}